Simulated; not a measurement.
{"material": "amorphous Ti₀.₆Ba₀.₄O₁.₆ on 4H-SiC", "family": "amorphous insulators on GaN and silicon carbide", "design": {"channel": "4H-SiC", "host": "Ti", "guest": "Ba", "share": 0.4, "nitrogen": 0}, "what": "one periodic stack of amorphous Ti₀.₆Ba₀.₄O₁.₆ and 4H-SiC(0001), with two interfaces", "formula": "Ba14Ti21C120H24O68Si120", "method": "Quenched from the melt with the learned potential PET-MAD, and partly relaxed in r²SCAN with the channel's inner planes held. The barriers use this stack's line-up, HSE06 edges for the channel, and dielectric-dependent PBE0 edges for the vibrating glass. The channel is two mirrored halves, whose backs are capped with hydrogen and face each other across a gap.", "check_against_measurements": {"summary": "Barriers for holes were compared with 18 photoemission values from three groups, mostly of simple oxides on GaN. A change of insulator within one group's values was 0.63 eV off, against 1.03 eV for predicting no change, but among the metal oxides alone it was hardly better than predicting no change. Barriers for electrons failed the same check (1.6 eV off, no better than no change), and oxynitrides, the interface's own dipole and the other properties are unchecked.", "properties": {"barrier for holes": {"bar": "missed, with an error in a change of 0.63 eV, where 0.5 was allowed and predicting no change gives 1.03", "least_change_taken_as_resolved": "0.65 eV"}}, "failed": {"barrier for electrons": "an error in a change of 1.63 eV, against a bar of 0.50 and 1.60 for predicting no change"}}, "known_limit": "Against 12 measured cases on GaN and SiC, ten of this method's conduction edges were within about 0.8 eV, as often high as low. MgO's was about 3 eV too low, and that of an oxide of Al and Ti 1.5 eV too high. So a change in the barrier for electrons between insulators was no better than predicting none.", "caveats": ["By our own rule, a cell is partly crystallised if its cations' strongest Bragg peak is over half a perfect crystal's. Glassy ones have 0.15 to 0.4 of it, and some lie between.", "The hybrid's gaps of these glasses can miss those of real films by about 2 eV either way. Silica's is 9.9 eV against a measured 8.9 (Afanas'ev and Stesmans, 2000), and MgO's barriers on GaN are 2.3 eV for holes and 0.1 for electrons, against a measured 1.2 and 2.8 (Supardan and colleagues, 2019)."], "quench_ps": 13.8, "partly_crystallised": false, "strongest_bragg_peak_of_the_cations": 0.244, "barriers_ev": {"electrons": 0.139, "holes": 2.436}, "r2scan_gap_at_one_k_point_ev": 2.155, "largest_force_left_ev_angstrom": 0.243, "structure_from_learned_potential": {"lattice_angstrom": [[9.228, 5.328, 0.0], [-9.228, 5.328, 0.0], [0.0, 0.0, 47.064]], "sites_fractional": [["Si", 0.0016, 0.5064, 0.5824], ["Si", 0.1672, 0.8377, 0.581], ["Si", 0.0022, 0.007, 0.5817], ["Si", 0.1708, 0.3383, 0.5836], ["Si", 0.3342, 0.6727, 0.5821], ["Si", 0.3336, 0.1725, 0.5818], ["Si", 0.5029, 0.5078, 0.5812], ["Si", 0.6747, 0.8386, 0.5833], ["Si", 0.4995, 0.0093, 0.5826], ["Si", 0.6677, 0.3375, 0.582], ["Si", 0.8333, 0.6723, 0.583], ["Si", 0.8315, 0.1692, 0.584], ["C", 0.1681, 0.6708, 0.5681], ["C", 0.333, 0.0054, 0.5685], ["C", 0.1685, 0.1725, 0.5689], ["C", 0.3342, 0.5054, 0.5691], ["C", 0.5039, 0.8401, 0.5708], ["C", 0.5014, 0.3386, 0.5687], ["C", 0.6685, 0.6711, 0.5684], ["C", 0.8355, 0.0055, 0.5687], ["C", 0.6672, 0.1713, 0.5688], ["C", 0.8338, 0.5046, 0.5696], ["C", 0.0002, 0.8377, 0.5688], ["C", 0.0021, 0.3374, 0.5705], ["Si", 0.1668, 0.6669, 0.5285], ["Si", 0.3333, 0.001, 0.5286], ["Si", 0.1667, 0.1677, 0.5288], ["Si", 0.333, 0.5008, 0.5289], ["Si", 0.501, 0.8347, 0.5295], ["Si", 0.5003, 0.3341, 0.5287], ["Si", 0.6672, 0.6676, 0.5287], ["Si", 0.8335, 0.0009, 0.529], ["Si", 0.6669, 0.1673, 0.5289], ["Si", 0.8333, 0.5007, 0.5291], ["Si", 0.9996, 0.8339, 0.5288], ["Si", 0.0004, 0.3337, 0.5296], ["C", 0.1667, 0.5, 0.5155], ["C", 0.3333, 0.8333, 0.5155], ["C", 0.1667, 1.0, 0.5155], ["C", 0.3333, 0.3333, 0.5155], ["C", 0.5, 0.6667, 0.5155], ["C", 0.5, 0.1667, 0.5155], ["C", 0.6667, 0.5, 0.5155], ["C", 0.8333, 0.8333, 0.5155], ["C", 0.6667, 1.0, 0.5155], ["C", 0.8333, 0.3333, 0.5155], ["C", 0.0, 0.6667, 0.5155], ["C", 0.0, 0.1667, 0.5155], ["Si", 0.1667, 0.5, 0.4753], ["Si", 0.3333, 0.8333, 0.4753], ["Si", 0.1667, 1.0, 0.4753], ["Si", 0.3333, 0.3333, 0.4753], ["Si", 0.5, 0.6667, 0.4753], ["Si", 0.5, 0.1667, 0.4753], ["Si", 0.6667, 0.5, 0.4753], ["Si", 0.8333, 0.8333, 0.4753], ["Si", 0.6667, 1.0, 0.4753], ["Si", 0.8333, 0.3333, 0.4753], ["Si", 0.0, 0.6667, 0.4753], ["Si", 0.0, 0.1667, 0.4753], ["C", 0.1667, 0.6667, 0.4619], ["C", 0.3333, 0.0, 0.4619], ["C", 0.1667, 0.1667, 0.4619], ["C", 0.3333, 0.5, 0.4619], ["C", 0.5, 0.8333, 0.4619], ["C", 0.5, 0.3333, 0.4619], ["C", 0.6667, 0.6667, 0.4619], ["C", 0.8333, 0.0, 0.4619], ["C", 0.6667, 0.1667, 0.4619], ["C", 0.8333, 0.5, 0.4619], ["C", 0.0, 0.8333, 0.4619], ["C", 0.0, 0.3333, 0.4619], ["Si", 0.1667, 0.6667, 0.4218], ["Si", 0.3333, 0.0, 0.4218], ["Si", 0.1667, 0.1667, 0.4218], ["Si", 0.3333, 0.5, 0.4218], ["Si", 0.5, 0.8333, 0.4218], ["Si", 0.5, 0.3333, 0.4218], ["Si", 0.6667, 0.6667, 0.4218], ["Si", 0.8333, 0.0, 0.4218], ["Si", 0.6667, 0.1667, 0.4218], ["Si", 0.8333, 0.5, 0.4218], ["Si", 0.0, 0.8333, 0.4218], ["Si", 0.0, 0.3333, 0.4218], ["C", 1.0, 0.5, 0.4085], ["C", 0.1667, 0.8333, 0.4085], ["C", 0.0, 0.0, 0.4085], ["C", 0.1667, 0.3333, 0.4085], ["C", 0.3333, 0.6667, 0.4085], ["C", 0.3333, 0.1667, 0.4085], ["C", 0.5, 0.5, 0.4085], ["C", 0.6667, 0.8333, 0.4085], ["C", 0.5, 1.0, 0.4085], ["C", 0.6667, 0.3333, 0.4085], ["C", 0.8333, 0.6667, 0.4085], ["C", 0.8333, 0.1667, 0.4085], ["Si", 1.0, 0.5, 0.3683], ["Si", 0.1667, 0.8333, 0.3683], ["Si", 0.0, 0.0, 0.3683], ["Si", 0.1667, 0.3333, 0.3683], ["Si", 0.3333, 0.6667, 0.3683], ["Si", 0.3333, 0.1667, 0.3683], ["Si", 0.5, 0.5, 0.3683], ["Si", 0.6667, 0.8333, 0.3683], ["Si", 0.5, 1.0, 0.3683], ["Si", 0.6667, 0.3333, 0.3683], ["Si", 0.8333, 0.6667, 0.3683], ["Si", 0.8333, 0.1667, 0.3683], ["C", 0.1667, 0.6667, 0.3549], ["C", 0.3333, 0.0, 0.3549], ["C", 0.1667, 0.1667, 0.3549], ["C", 0.3333, 0.5, 0.3549], ["C", 0.5, 0.8333, 0.3549], ["C", 0.5, 0.3333, 0.3549], ["C", 0.6667, 0.6667, 0.3549], ["C", 0.8333, 0.0, 0.3549], ["C", 0.6667, 0.1667, 0.3549], ["C", 0.8333, 0.5, 0.3549], ["C", 0.0, 0.8333, 0.3549], ["C", 0.0, 0.3333, 0.3549], ["H", 0.1667, 0.6667, 0.3321], ["H", 0.3333, 0.0, 0.3321], ["H", 0.1667, 0.1667, 0.3321], ["H", 0.3333, 0.5, 0.3321], ["H", 0.5, 0.8333, 0.3321], ["H", 0.5, 0.3333, 0.3321], ["H", 0.6667, 0.6667, 0.3321], ["H", 0.8333, 0.0, 0.3321], ["H", 0.6667, 0.1667, 0.3321], ["H", 0.8333, 0.5, 0.3321], ["H", 0.0, 0.8333, 0.3321], ["H", 0.0, 0.3333, 0.3321], ["Si", 0.998, 0.5079, 0.9995], ["Si", 0.1682, 0.8382, 0.0003], ["Si", 0.9964, 0.9988, 0.0011], ["Si", 0.1642, 0.3383, 0.001], ["Si", 0.3302, 0.6676, 0.001], ["Si", 0.3317, 0.1687, 0.9999], ["Si", 0.4986, 0.4974, 0.0004], ["Si", 0.6641, 0.8318, 0.0017], ["Si", 0.5016, 0.9967, 0.9991], ["Si", 0.6654, 0.3296, 0.996], ["Si", 0.8318, 0.6658, 0.0002], ["Si", 0.831, 0.1638, 0.9976], ["C", 0.166, 0.6703, 0.0135], ["C", 0.3342, 0.0029, 0.0127], ["C", 0.1643, 0.1684, 0.0133], ["C", 0.3329, 0.501, 0.0137], ["C", 0.4979, 0.8307, 0.0144], ["C", 0.4999, 0.3322, 0.0123], ["C", 0.6654, 0.6648, 0.0135], ["C", 0.8311, 0.9991, 0.0134], ["C", 0.6668, 0.1661, 0.0122], ["C", 0.8289, 0.4983, 0.0127], ["C", 0.9992, 0.8336, 0.0135], ["C", 0.9965, 0.3369, 0.0121], ["Si", 0.1665, 0.6674, 0.0536], ["Si", 0.3338, 0.0008, 0.0532], ["Si", 0.1664, 0.167, 0.0536], ["Si", 0.3334, 0.5002, 0.0537], ["Si", 0.4998, 0.8332, 0.0539], ["Si", 0.5006, 0.3329, 0.0529], ["Si", 0.6665, 0.666, 0.0537], ["Si", 0.8327, 0.0002, 0.0535], ["Si", 0.6671, 0.1671, 0.0524], ["Si", 0.832, 0.4988, 0.053], ["Si", 0.9999, 0.8332, 0.0537], ["Si", 0.9986, 0.3339, 0.0529], ["C", 0.1667, 0.5, 0.0668], ["C", 0.3333, 0.8333, 0.0668], ["C", 0.1667, 1.0, 0.0668], ["C", 0.3333, 0.3333, 0.0668], ["C", 0.5, 0.6667, 0.0668], ["C", 0.5, 0.1667, 0.0668], ["C", 0.6667, 0.5, 0.0668], ["C", 0.8333, 0.8333, 0.0668], ["C", 0.6667, 1.0, 0.0668], ["C", 0.8333, 0.3333, 0.0668], ["C", 0.0, 0.6667, 0.0668], ["C", 0.0, 0.1667, 0.0668], ["Si", 0.1667, 0.5, 0.107], ["Si", 0.3333, 0.8333, 0.107], ["Si", 0.1667, 1.0, 0.107], ["Si", 0.3333, 0.3333, 0.107], ["Si", 0.5, 0.6667, 0.107], ["Si", 0.5, 0.1667, 0.107], ["Si", 0.6667, 0.5, 0.107], ["Si", 0.8333, 0.8333, 0.107], ["Si", 0.6667, 1.0, 0.107], ["Si", 0.8333, 0.3333, 0.107], ["Si", 0.0, 0.6667, 0.107], ["Si", 0.0, 0.1667, 0.107], ["C", 0.1667, 0.6667, 0.1204], ["C", 0.3333, 0.0, 0.1204], ["C", 0.1667, 0.1667, 0.1204], ["C", 0.3333, 0.5, 0.1204], ["C", 0.5, 0.8333, 0.1204], ["C", 0.5, 0.3333, 0.1204], ["C", 0.6667, 0.6667, 0.1204], ["C", 0.8333, 0.0, 0.1204], ["C", 0.6667, 0.1667, 0.1204], ["C", 0.8333, 0.5, 0.1204], ["C", 0.0, 0.8333, 0.1204], ["C", 0.0, 0.3333, 0.1204], ["Si", 0.1667, 0.6667, 0.1605], ["Si", 0.3333, 0.0, 0.1605], ["Si", 0.1667, 0.1667, 0.1605], ["Si", 0.3333, 0.5, 0.1605], ["Si", 0.5, 0.8333, 0.1605], ["Si", 0.5, 0.3333, 0.1605], ["Si", 0.6667, 0.6667, 0.1605], ["Si", 0.8333, 0.0, 0.1605], ["Si", 0.6667, 0.1667, 0.1605], ["Si", 0.8333, 0.5, 0.1605], ["Si", 0.0, 0.8333, 0.1605], ["Si", 0.0, 0.3333, 0.1605], ["C", 1.0, 0.5, 0.1738], ["C", 0.1667, 0.8333, 0.1738], ["C", 0.0, 0.0, 0.1738], ["C", 0.1667, 0.3333, 0.1738], ["C", 0.3333, 0.6667, 0.1738], ["C", 0.3333, 0.1667, 0.1738], ["C", 0.5, 0.5, 0.1738], ["C", 0.6667, 0.8333, 0.1738], ["C", 0.5, 1.0, 0.1738], ["C", 0.6667, 0.3333, 0.1738], ["C", 0.8333, 0.6667, 0.1738], ["C", 0.8333, 0.1667, 0.1738], ["Si", 1.0, 0.5, 0.214], ["Si", 0.1667, 0.8333, 0.214], ["Si", 0.0, 0.0, 0.214], ["Si", 0.1667, 0.3333, 0.214], ["Si", 0.3333, 0.6667, 0.214], ["Si", 0.3333, 0.1667, 0.214], ["Si", 0.5, 0.5, 0.214], ["Si", 0.6667, 0.8333, 0.214], ["Si", 0.5, 1.0, 0.214], ["Si", 0.6667, 0.3333, 0.214], ["Si", 0.8333, 0.6667, 0.214], ["Si", 0.8333, 0.1667, 0.214], ["C", 0.1667, 0.6667, 0.2274], ["C", 0.3333, 0.0, 0.2274], ["C", 0.1667, 0.1667, 0.2274], ["C", 0.3333, 0.5, 0.2274], ["C", 0.5, 0.8333, 0.2274], ["C", 0.5, 0.3333, 0.2274], ["C", 0.6667, 0.6667, 0.2274], ["C", 0.8333, 0.0, 0.2274], ["C", 0.6667, 0.1667, 0.2274], ["C", 0.8333, 0.5, 0.2274], ["C", 0.0, 0.8333, 0.2274], ["C", 0.0, 0.3333, 0.2274], ["H", 0.1667, 0.6667, 0.2501], ["H", 0.3333, 0.0, 0.2501], ["H", 0.1667, 0.1667, 0.2501], ["H", 0.3333, 0.5, 0.2501], ["H", 0.5, 0.8333, 0.2501], ["H", 0.5, 0.3333, 0.2501], ["H", 0.6667, 0.6667, 0.2501], ["H", 0.8333, 0.0, 0.2501], ["H", 0.6667, 0.1667, 0.2501], ["H", 0.8333, 0.5, 0.2501], ["H", 0.0, 0.8333, 0.2501], ["H", 0.0, 0.3333, 0.2501], ["O", 0.0878, 0.5307, 0.6663], ["O", 0.6535, 0.8157, 0.9666], ["Ti", 0.7791, 0.8462, 0.7965], ["O", 0.5389, 0.949, 0.8916], ["Ba", 0.3199, 0.1335, 0.7494], ["O", 0.751, 0.7582, 0.7629], ["O", 0.8216, 0.3374, 0.6982], ["O", 0.5696, 0.304, 0.7258], ["O", 0.4968, 0.514, 0.6163], ["O", 0.6627, 0.3246, 0.9619], ["O", 0.9233, 0.6615, 0.8074], ["O", 0.1648, 0.8299, 0.7797], ["O", 0.0825, 0.4696, 0.7801], ["O", 0.56, 0.1397, 0.6704], ["O", 0.3723, 0.7514, 0.7652], ["Ti", 0.3657, 0.3955, 0.6416], ["Ba", 0.8874, 0.9444, 0.721], ["O", 0.1629, 0.3375, 0.9657], ["O", 0.1179, 0.1732, 0.9145], ["Ti", 0.642, 0.2135, 0.7064], ["O", 0.3677, 0.1897, 0.8685], ["Ti", 0.4886, 0.6623, 0.9511], ["Ti", 0.8828, 0.8631, 0.6396], ["O", 0.6, 0.1459, 0.8403], ["O", 0.7374, 0.9916, 0.7904], ["Ti", 0.0068, 0.705, 0.9448], ["O", 0.4253, 0.5065, 0.8613], ["O", 0.3243, 0.6785, 0.6176], ["O", 0.9871, 0.7391, 0.7144], ["Ba", 0.9046, 0.3427, 0.9273], ["Ti", 0.2477, 0.5943, 0.689], ["Ti", 0.216, 0.5456, 0.8095], ["Ti", 0.4396, 0.8801, 0.7339], ["Ba", 0.5698, 0.4479, 0.9022], ["Ba", 0.8232, 0.5226, 0.6612], ["O", 0.9077, 0.1844, 0.7467], ["O", 0.3591, 0.4993, 0.8025], ["O", 0.0861, 0.8204, 0.8546], ["O", 0.003, 0.5423, 0.965], ["O", 0.0525, 0.6334, 0.9091], ["O", 0.0022, 0.814, 0.661], ["O", 0.309, 0.9159, 0.7201], ["Ti", 0.3417, 0.875, 0.7921], ["O", 0.2198, 0.3124, 0.7535], ["O", 0.4966, 0.9748, 0.9658], ["Ba", 0.9774, 0.2487, 0.6581], ["O", 0.1598, 0.839, 0.9647], ["O", 0.8016, 0.573, 0.8727], ["O", 0.4353, 0.7414, 0.7086], ["Ti", 0.5022, 0.5213, 0.8279], ["O", 0.3075, 0.0196, 0.8153], ["Ba", 0.1151, 0.2031, 0.8596], ["Ti", 0.6686, 0.1126, 0.8749], ["O", 0.762, 0.287, 0.7797], ["O", 0.3429, 0.1874, 0.6168], ["O", 0.8389, 0.1522, 0.9636], ["Ti", 0.4433, 0.1736, 0.8369], ["O", 0.8505, 0.1388, 0.8779], ["O", 0.1713, 0.8303, 0.6156], ["O", 0.4934, 0.0221, 0.7706], ["O", 0.0017, 0.006, 0.9658], ["O", 0.824, 0.9355, 0.6683], ["Ti", 0.081, 0.352, 0.7501], ["O", 0.6977, 0.8375, 0.6173], ["O", 0.8463, 0.6749, 0.9652], ["O", 0.3254, 0.4954, 0.6698], ["O", 0.4964, 0.5052, 0.965], ["O", 0.6495, 0.7071, 0.8207], ["O", 0.8301, 0.6831, 0.6175], ["Ti", 0.1323, 0.8651, 0.6933], ["O", 0.4907, 0.032, 0.617], ["O", 0.1922, 0.3394, 0.6185], ["O", 0.3159, 0.1725, 0.9644], ["Ba", 0.3366, 0.6958, 0.8787], ["O", 0.1447, 0.0302, 0.7038], ["Ti", 0.1513, 0.1744, 0.9505], ["Ba", 0.4607, 0.5699, 0.7483], ["O", 0.9511, 0.8025, 0.9152], ["O", 0.6742, 0.2552, 0.8962], ["Ba", 0.5603, 0.8931, 0.6551], ["Ba", 0.8317, 0.4108, 0.8308], ["Ti", 0.0645, 0.836, 0.8153], ["O", 0.3038, 0.7395, 0.8214], ["O", 0.5309, 0.3645, 0.8216], ["Ba", 0.4466, 0.0858, 0.9285], ["O", 0.2626, 0.7817, 0.6702], ["O", 0.4717, 0.3313, 0.66], ["O", 0.0087, 0.5266, 0.617], ["O", 0.6337, 0.0462, 0.7261], ["Ba", 0.9064, 0.5685, 0.7549], ["Ti", 0.1752, 0.6862, 0.636], ["Ti", 0.7175, 0.1198, 0.7666], ["O", 0.9742, 0.943, 0.8099], ["Ba", 0.8053, 0.9464, 0.9225], ["O", 0.118, 0.4514, 0.8397], ["Ti", 0.9716, 0.7113, 0.8843], ["Ti", 0.5029, 0.196, 0.6381], ["O", 0.005, 0.0116, 0.6167], ["O", 0.6583, 0.3328, 0.6174], ["O", 0.5132, 0.6678, 0.9147], ["O", 0.8212, 0.1658, 0.6178], ["O", 0.3289, 0.659, 0.9659], ["O", 0.1554, 0.4884, 0.7205]]}, "structure_after_r2scan": {"lattice_angstrom": [[9.228, 5.328, 0.0], [-9.228, 5.328, 0.0], [0.0, 0.0, 47.064]], "sites_fractional": [["Si", 0.9997, 0.5023, 0.582], ["Si", 0.1666, 0.8334, 0.5814], ["Si", 0.0003, 0.0016, 0.5821], ["Si", 0.169, 0.3338, 0.583], ["Si", 0.3324, 0.668, 0.5822], ["Si", 0.3325, 0.169, 0.5816], ["Si", 0.5015, 0.504, 0.581], ["Si", 0.6735, 0.8344, 0.5832], ["Si", 0.4987, 0.0047, 0.5824], ["Si", 0.666, 0.3329, 0.5816], ["Si", 0.8308, 0.6661, 0.5825], ["Si", 0.8309, 0.166, 0.5841], ["C", 0.1671, 0.6674, 0.5681], ["C", 0.3319, 0.0019, 0.5688], ["C", 0.1664, 0.1674, 0.569], ["C", 0.3332, 0.5019, 0.5691], ["C", 0.5025, 0.8361, 0.571], ["C", 0.5002, 0.3353, 0.5687], ["C", 0.6671, 0.6674, 0.5683], ["C", 0.8348, 0.0022, 0.5691], ["C", 0.6665, 0.1675, 0.5688], ["C", 0.8321, 0.5002, 0.5693], ["C", 0.9992, 0.8335, 0.5693], ["C", 0.0008, 0.3341, 0.5704], ["Si", 0.1667, 0.6664, 0.5285], ["Si", 0.333, 0.0004, 0.5287], ["Si", 0.1662, 0.1665, 0.5288], ["Si", 0.3328, 0.5003, 0.5288], ["Si", 0.5008, 0.834, 0.5295], ["Si", 0.5001, 0.3336, 0.5286], ["Si", 0.6669, 0.6669, 0.5286], ["Si", 0.8335, 0.0004, 0.5291], ["Si", 0.6668, 0.1666, 0.5289], ["Si", 0.8328, 0.4999, 0.5289], ["Si", 0.9996, 0.8332, 0.529], ["Si", 0.0002, 0.3331, 0.5295], ["C", 0.1667, 0.5, 0.5155], ["C", 0.3333, 0.8333, 0.5155], ["C", 0.1667, 1.0, 0.5155], ["C", 0.3333, 0.3333, 0.5155], ["C", 0.5, 0.6667, 0.5155], ["C", 0.5, 0.1667, 0.5155], ["C", 0.6667, 0.5, 0.5155], ["C", 0.8333, 0.8333, 0.5155], ["C", 0.6667, 1.0, 0.5155], ["C", 0.8333, 0.3333, 0.5155], ["C", 0.0, 0.6667, 0.5155], ["C", 0.0, 0.1667, 0.5155], ["Si", 0.1667, 0.5, 0.4753], ["Si", 0.3333, 0.8333, 0.4753], ["Si", 0.1667, 1.0, 0.4753], ["Si", 0.3333, 0.3333, 0.4753], ["Si", 0.5, 0.6667, 0.4753], ["Si", 0.5, 0.1667, 0.4753], ["Si", 0.6667, 0.5, 0.4753], ["Si", 0.8333, 0.8333, 0.4753], ["Si", 0.6667, 1.0, 0.4753], ["Si", 0.8333, 0.3333, 0.4753], ["Si", 0.0, 0.6667, 0.4753], ["Si", 0.0, 0.1667, 0.4753], ["C", 0.1667, 0.6667, 0.4619], ["C", 0.3333, 0.0, 0.4619], ["C", 0.1667, 0.1667, 0.4619], ["C", 0.3333, 0.5, 0.4619], ["C", 0.5, 0.8333, 0.4619], ["C", 0.5, 0.3333, 0.4619], ["C", 0.6667, 0.6667, 0.4619], ["C", 0.8333, 0.0, 0.4619], ["C", 0.6667, 0.1667, 0.4619], ["C", 0.8333, 0.5, 0.4619], ["C", 0.0, 0.8333, 0.4619], ["C", 0.0, 0.3333, 0.4619], ["Si", 0.1667, 0.6667, 0.4218], ["Si", 0.3333, 0.0, 0.4218], ["Si", 0.1667, 0.1667, 0.4218], ["Si", 0.3333, 0.5, 0.4218], ["Si", 0.5, 0.8333, 0.4218], ["Si", 0.5, 0.3333, 0.4218], ["Si", 0.6667, 0.6667, 0.4218], ["Si", 0.8333, 0.0, 0.4218], ["Si", 0.6667, 0.1667, 0.4218], ["Si", 0.8333, 0.5, 0.4218], ["Si", 0.0, 0.8333, 0.4218], ["Si", 0.0, 0.3333, 0.4218], ["C", 1.0, 0.5, 0.4085], ["C", 0.1667, 0.8333, 0.4085], ["C", 0.0, 0.0, 0.4085], ["C", 0.1667, 0.3333, 0.4085], ["C", 0.3333, 0.6667, 0.4085], ["C", 0.3333, 0.1667, 0.4085], ["C", 0.5, 0.5, 0.4085], ["C", 0.6667, 0.8333, 0.4085], ["C", 0.5, 1.0, 0.4085], ["C", 0.6667, 0.3333, 0.4085], ["C", 0.8333, 0.6667, 0.4085], ["C", 0.8333, 0.1667, 0.4085], ["Si", 1.0, 0.5, 0.3683], ["Si", 0.1667, 0.8333, 0.3683], ["Si", 0.0, 0.0, 0.3683], ["Si", 0.1667, 0.3333, 0.3683], ["Si", 0.3333, 0.6667, 0.3683], ["Si", 0.3333, 0.1667, 0.3683], ["Si", 0.5, 0.5, 0.3683], ["Si", 0.6667, 0.8333, 0.3683], ["Si", 0.5, 1.0, 0.3683], ["Si", 0.6667, 0.3333, 0.3683], ["Si", 0.8333, 0.6667, 0.3683], ["Si", 0.8333, 0.1667, 0.3683], ["C", 0.1667, 0.6667, 0.3549], ["C", 0.3333, 0.0, 0.3549], ["C", 0.1667, 0.1667, 0.3549], ["C", 0.3333, 0.5, 0.3549], ["C", 0.5, 0.8333, 0.3549], ["C", 0.5, 0.3333, 0.3549], ["C", 0.6667, 0.6667, 0.3549], ["C", 0.8333, 0.0, 0.3549], ["C", 0.6667, 0.1667, 0.3549], ["C", 0.8333, 0.5, 0.3549], ["C", 0.0, 0.8333, 0.3549], ["C", 0.0, 0.3333, 0.3549], ["H", 0.1667, 0.6667, 0.3321], ["H", 0.3333, 0.0, 0.3321], ["H", 0.1667, 0.1667, 0.3321], ["H", 0.3333, 0.5, 0.3321], ["H", 0.5, 0.8333, 0.3321], ["H", 0.5, 0.3333, 0.3321], ["H", 0.6667, 0.6667, 0.3321], ["H", 0.8333, 0.0, 0.3321], ["H", 0.6667, 0.1667, 0.3321], ["H", 0.8333, 0.5, 0.3321], ["H", 0.0, 0.8333, 0.3321], ["H", 0.0, 0.3333, 0.3321], ["Si", 0.999, 0.5048, 0.0002], ["Si", 0.1682, 0.8361, 0.0008], ["Si", 0.998, 0.998, 0.0014], ["Si", 0.1663, 0.3383, 0.0008], ["Si", 0.3325, 0.668, 0.0007], ["Si", 0.3356, 0.1678, 0.9999], ["Si", 0.4999, 0.4977, 0.0012], ["Si", 0.6648, 0.8316, 0.0014], ["Si", 0.5028, 0.0001, 0.9984], ["Si", 0.6693, 0.3338, 0.9966], ["Si", 0.834, 0.6658, 0.0005], ["Si", 0.8326, 0.1628, 0.9978], ["C", 0.1673, 0.669, 0.0134], ["C", 0.3348, 0.0016, 0.0127], ["C", 0.1669, 0.1683, 0.013], ["C", 0.334, 0.5013, 0.0138], ["C", 0.4995, 0.833, 0.0138], ["C", 0.5017, 0.3323, 0.0125], ["C", 0.6672, 0.6653, 0.0135], ["C", 0.8323, 0.998, 0.0134], ["C", 0.6686, 0.1677, 0.0119], ["C", 0.8319, 0.4996, 0.0133], ["C", 0.0005, 0.8334, 0.0137], ["C", 0.9983, 0.3354, 0.0123], ["Si", 0.1669, 0.6671, 0.0536], ["Si", 0.3339, 0.0005, 0.0532], ["Si", 0.1669, 0.167, 0.0535], ["Si", 0.3334, 0.5002, 0.0537], ["Si", 0.4999, 0.8336, 0.0535], ["Si", 0.5007, 0.3327, 0.0531], ["Si", 0.6669, 0.6662, 0.0537], ["Si", 0.8326, 0.9997, 0.0535], ["Si", 0.6673, 0.1672, 0.0523], ["Si", 0.8325, 0.4991, 0.0532], ["Si", 0.9999, 0.8331, 0.0538], ["Si", 0.9989, 0.3336, 0.053], ["C", 0.1667, 0.5, 0.0668], ["C", 0.3333, 0.8333, 0.0668], ["C", 0.1667, 1.0, 0.0668], ["C", 0.3333, 0.3333, 0.0668], ["C", 0.5, 0.6667, 0.0668], ["C", 0.5, 0.1667, 0.0668], ["C", 0.6667, 0.5, 0.0668], ["C", 0.8333, 0.8333, 0.0668], ["C", 0.6667, 1.0, 0.0668], ["C", 0.8333, 0.3333, 0.0668], ["C", 0.0, 0.6667, 0.0668], ["C", 0.0, 0.1667, 0.0668], ["Si", 0.1667, 0.5, 0.107], ["Si", 0.3333, 0.8333, 0.107], ["Si", 0.1667, 1.0, 0.107], ["Si", 0.3333, 0.3333, 0.107], ["Si", 0.5, 0.6667, 0.107], ["Si", 0.5, 0.1667, 0.107], ["Si", 0.6667, 0.5, 0.107], ["Si", 0.8333, 0.8333, 0.107], ["Si", 0.6667, 1.0, 0.107], ["Si", 0.8333, 0.3333, 0.107], ["Si", 0.0, 0.6667, 0.107], ["Si", 0.0, 0.1667, 0.107], ["C", 0.1667, 0.6667, 0.1204], ["C", 0.3333, 0.0, 0.1204], ["C", 0.1667, 0.1667, 0.1204], ["C", 0.3333, 0.5, 0.1204], ["C", 0.5, 0.8333, 0.1204], ["C", 0.5, 0.3333, 0.1204], ["C", 0.6667, 0.6667, 0.1204], ["C", 0.8333, 0.0, 0.1204], ["C", 0.6667, 0.1667, 0.1204], ["C", 0.8333, 0.5, 0.1204], ["C", 0.0, 0.8333, 0.1204], ["C", 0.0, 0.3333, 0.1204], ["Si", 0.1667, 0.6667, 0.1605], ["Si", 0.3333, 0.0, 0.1605], ["Si", 0.1667, 0.1667, 0.1605], ["Si", 0.3333, 0.5, 0.1605], ["Si", 0.5, 0.8333, 0.1605], ["Si", 0.5, 0.3333, 0.1605], ["Si", 0.6667, 0.6667, 0.1605], ["Si", 0.8333, 0.0, 0.1605], ["Si", 0.6667, 0.1667, 0.1605], ["Si", 0.8333, 0.5, 0.1605], ["Si", 0.0, 0.8333, 0.1605], ["Si", 0.0, 0.3333, 0.1605], ["C", 1.0, 0.5, 0.1738], ["C", 0.1667, 0.8333, 0.1738], ["C", 0.0, 0.0, 0.1738], ["C", 0.1667, 0.3333, 0.1738], ["C", 0.3333, 0.6667, 0.1738], ["C", 0.3333, 0.1667, 0.1738], ["C", 0.5, 0.5, 0.1738], ["C", 0.6667, 0.8333, 0.1738], ["C", 0.5, 1.0, 0.1738], ["C", 0.6667, 0.3333, 0.1738], ["C", 0.8333, 0.6667, 0.1738], ["C", 0.8333, 0.1667, 0.1738], ["Si", 1.0, 0.5, 0.214], ["Si", 0.1667, 0.8333, 0.214], ["Si", 0.0, 0.0, 0.214], ["Si", 0.1667, 0.3333, 0.214], ["Si", 0.3333, 0.6667, 0.214], ["Si", 0.3333, 0.1667, 0.214], ["Si", 0.5, 0.5, 0.214], ["Si", 0.6667, 0.8333, 0.214], ["Si", 0.5, 1.0, 0.214], ["Si", 0.6667, 0.3333, 0.214], ["Si", 0.8333, 0.6667, 0.214], ["Si", 0.8333, 0.1667, 0.214], ["C", 0.1667, 0.6667, 0.2274], ["C", 0.3333, 0.0, 0.2274], ["C", 0.1667, 0.1667, 0.2274], ["C", 0.3333, 0.5, 0.2274], ["C", 0.5, 0.8333, 0.2274], ["C", 0.5, 0.3333, 0.2274], ["C", 0.6667, 0.6667, 0.2274], ["C", 0.8333, 0.0, 0.2274], ["C", 0.6667, 0.1667, 0.2274], ["C", 0.8333, 0.5, 0.2274], ["C", 0.0, 0.8333, 0.2274], ["C", 0.0, 0.3333, 0.2274], ["H", 0.1667, 0.6667, 0.2501], ["H", 0.3333, 0.0, 0.2501], ["H", 0.1667, 0.1667, 0.2501], ["H", 0.3333, 0.5, 0.2501], ["H", 0.5, 0.8333, 0.2501], ["H", 0.5, 0.3333, 0.2501], ["H", 0.6667, 0.6667, 0.2501], ["H", 0.8333, 0.0, 0.2501], ["H", 0.6667, 0.1667, 0.2501], ["H", 0.8333, 0.5, 0.2501], ["H", 0.0, 0.8333, 0.2501], ["H", 0.0, 0.3333, 0.2501], ["O", 0.0747, 0.4984, 0.6657], ["O", 0.6522, 0.812, 0.9662], ["Ti", 0.7507, 0.7721, 0.7932], ["O", 0.5185, 0.8987, 0.8943], ["Ba", 0.2773, 0.0615, 0.7553], ["O", 0.7167, 0.6722, 0.761], ["O", 0.7828, 0.3291, 0.7073], ["O", 0.5073, 0.2455, 0.7292], ["O", 0.4961, 0.506, 0.6163], ["O", 0.6755, 0.3448, 0.9624], ["O", 0.8851, 0.5855, 0.8072], ["O", 0.1412, 0.7559, 0.7812], ["O", 0.0665, 0.4114, 0.7791], ["O", 0.5581, 0.1287, 0.6704], ["O", 0.3506, 0.6904, 0.7638], ["Ti", 0.3647, 0.3754, 0.6397], ["Ba", 0.8581, 0.8843, 0.7212], ["O", 0.1684, 0.3368, 0.9655], ["O", 0.1338, 0.16, 0.9152], ["Ti", 0.6059, 0.1841, 0.7089], ["O", 0.3343, 0.11, 0.8665], ["Ti", 0.4897, 0.6574, 0.9503], ["Ti", 0.8757, 0.8424, 0.639], ["O", 0.5913, 0.0965, 0.8435], ["O", 0.7191, 0.9211, 0.7836], ["Ti", 0.0082, 0.69, 0.9455], ["O", 0.4027, 0.4427, 0.8606], ["O", 0.3201, 0.6691, 0.6178], ["O", 0.9617, 0.6827, 0.7127], ["Ba", 0.8789, 0.3246, 0.9276], ["Ti", 0.2331, 0.5564, 0.688], ["Ti", 0.2073, 0.4885, 0.8073], ["Ti", 0.42, 0.829, 0.7337], ["Ba", 0.5889, 0.4242, 0.9159], ["Ba", 0.8194, 0.4956, 0.6611], ["O", 0.8857, 0.1331, 0.7427], ["O", 0.3461, 0.4362, 0.8013], ["O", 0.0681, 0.7611, 0.8517], ["O", 0.0022, 0.5325, 0.9653], ["O", 0.0814, 0.6307, 0.9106], ["O", 0.9935, 0.7877, 0.6611], ["O", 0.2796, 0.856, 0.7226], ["Ti", 0.3274, 0.8112, 0.7919], ["O", 0.1932, 0.2531, 0.7528], ["O", 0.4977, 0.9893, 0.9649], ["Ba", 0.9837, 0.2133, 0.6567], ["O", 0.1578, 0.8321, 0.9649], ["O", 0.8129, 0.5057, 0.8789], ["O", 0.4235, 0.6995, 0.7072], ["Ti", 0.4875, 0.4626, 0.8278], ["O", 0.312, 0.9683, 0.8122], ["Ba", 0.1347, 0.1846, 0.862], ["Ti", 0.6449, 0.0715, 0.8802], ["O", 0.7433, 0.2236, 0.7798], ["O", 0.3429, 0.1853, 0.6171], ["O", 0.843, 0.1492, 0.9639], ["Ti", 0.4316, 0.1161, 0.8364], ["O", 0.8347, 0.1212, 0.8835], ["O", 0.1726, 0.8231, 0.6161], ["O", 0.4802, 0.958, 0.7699], ["O", 0.007, 0.0034, 0.966], ["O", 0.8144, 0.9072, 0.6687], ["Ti", 0.0601, 0.2987, 0.7479], ["O", 0.6965, 0.83, 0.6173], ["O", 0.8501, 0.6737, 0.9653], ["O", 0.3113, 0.4591, 0.6694], ["O", 0.4981, 0.5041, 0.9658], ["O", 0.6329, 0.6517, 0.8216], ["O", 0.8242, 0.6683, 0.6173], ["Ti", 0.1119, 0.8194, 0.6943], ["O", 0.4892, 0.0239, 0.6171], ["O", 0.1894, 0.3297, 0.6179], ["O", 0.3246, 0.1692, 0.9641], ["Ba", 0.3364, 0.6486, 0.8768], ["O", 0.119, 0.9778, 0.7078], ["Ti", 0.1597, 0.1729, 0.9518], ["Ba", 0.4357, 0.4947, 0.7419], ["O", 0.9412, 0.767, 0.9133], ["O", 0.624, 0.1964, 0.9021], ["Ba", 0.5534, 0.8784, 0.6551], ["Ba", 0.825, 0.3479, 0.8315], ["Ti", 0.0299, 0.7585, 0.8128], ["O", 0.3044, 0.6817, 0.8206], ["O", 0.5177, 0.3074, 0.8221], ["Ba", 0.3738, 0.0039, 0.925], ["O", 0.2497, 0.7516, 0.671], ["O", 0.476, 0.322, 0.6603], ["O", 0.0035, 0.52, 0.6166], ["O", 0.6067, 0.0118, 0.7239], ["Ba", 0.8761, 0.5046, 0.7533], ["Ti", 0.1673, 0.6722, 0.6357], ["Ti", 0.6988, 0.0628, 0.7636], ["O", 0.949, 0.8699, 0.8027], ["Ba", 0.8181, 0.9308, 0.9235], ["O", 0.1102, 0.4019, 0.8382], ["Ti", 0.9738, 0.6695, 0.8848], ["Ti", 0.5028, 0.186, 0.6379], ["O", 0.0008, 0.9997, 0.6176], ["O", 0.6555, 0.3242, 0.6171], ["O", 0.5166, 0.6396, 0.9144], ["O", 0.8222, 0.1619, 0.6181], ["O", 0.3333, 0.6605, 0.9654], ["O", 0.1427, 0.4372, 0.7188]]}, "definitions": "The barrier for holes is the channel's valence edge less the insulator's, and that for electrons is the insulator's conduction edge less the channel's. By our own rule, the glass's valence edge passes over one filled level for every 20 anions, which in oxides usually puts it 0.2 to 0.7 eV under the highest, and with nitrogen can put it further. Its conduction edge passes over up to as many empty levels that are spread over fewer than ten atoms.", "run_times": ["r²SCAN and HSE06 on the channel's crystal (8 atoms): 8 s on 16 vCPUs (Intel Xeon).", "melt, quench and vibrations of the glass with PET-MAD, 6 runs (99 atoms): 2,505 to 2,643 s each on 4 vCPUs (AMD EPYC).", "r²SCAN relaxation of the glass in the DFT code, 6 runs (99 atoms): 275 to 1,051 s each on 16 vCPUs (Intel Xeon).", "levels of the glass in the DFT code, once with HSE06 and twice with dielectric-dependent PBE0, 6 runs (99 atoms): 404 to 877 s each on 16 vCPUs (Intel Xeon).", "melt and quench of the insulator on the channel with PET-MAD, 10 runs (271 atoms): 1,144 to 1,421 s each on 16 vCPUs (AMD EPYC).", "r²SCAN relaxation of the stack in the DFT code, 10 runs (367 atoms): 264 to 917 s each on 16 vCPUs (Intel Xeon)."]}